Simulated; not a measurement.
{"formula": "Cu6TaNbSe8", "space_group": "F-43m", "property": "point defect", "of": {"defect": "Cu vacancy"}, "method": {"name": "HSE06 supercell at one k-point, with the atoms held where r²SCAN left them after a search in PBEsol, and corrected for its size", "program": "VASP 6.6.1, with our DFT code for the band gap and the permittivities, and pydefect 0.10.1 for the correction"}, "notes": ["Charges from +1 to −1 were calculated, in a supercell of 64 atoms whose images lie 11.3 Å apart. There, at one mean-value k-point, away from Γ, VASP relaxed six defect structures with PBEsol, and then, with r²SCAN, the best at each charge that the defect held. A relaxation stops, often at its first step in the second functional, once it is predicted to gain under 4 meV more in the first or 8 meV in the second, and that gain is counted. One that runs out of steps may have up to 50 meV left. The size correction (after Kumagai and Oba) uses a static permittivity of 7.0.", "The remaining notes are on the crystal's structure and ground state.", "r²SCAN puts Cu's and Ag's filled d levels too high, so such a compound's gap is typically 0.6 to 1.1 eV too narrow, and can close."], "caution": "Some of these results are doubtful; see the notes after them.", "values": {"host_band_gap_eV": 2.3, "stable_charges": [0, -1], "transition_levels": [{"charges": "0/-1", "above_valence_band_eV": null, "below_conduction_band_eV": null}]}, "structure": {"cell": {"a": 11.33}, "sites": [["Cu", "24f", 0.2503, 0, 0], ["Ta", "4a", 0, 0, 0], ["Nb", "4b", 0.5, 0.5, 0.5], ["Se", "16e", 0.1245, 0.1245, 0.1245], ["Se", "16e", 0.6247, 0.6247, 0.6247]], "relaxed_in": "r²SCAN", "starting_structure": "a calculated one from the Materials Project"}, "ground_state": {"method": "r²SCAN", "program": "our DFT code", "energy_above_hull_meV_per_atom": 0, "magnetic_order": "none"}, "notes_on_the_results": {"notes": ["VASP then ran HSE06 on three of the defect's structures and on the perfect cell, with the atoms held. Those are the states that were stable in r²SCAN or might become so, and the hybrid hasn't tested any other charge. The valence-band top is the perfect cell's highest level, moved by r²SCAN's step from its k-point to the true top, and the gap of 2.3 eV is HSE06's by our DFT code. These values leave out spin–orbit coupling, which narrows the ground state's gap by 0.02 eV.", "A carrier is widely spread in the hybrid. In so small a cell its exchange with itself and the size correction then make its level too deep, so that isn't settled. In our tests such acceptors came out 0.15 to 0.35 eV deeper than measured.", "As the Fermi level rises through the gap, the defect's charge goes from 0 to −1. (0/−1) isn't settled, and came out 0.29 eV above the valence-band top and 2.01 eV below the conduction-band bottom. No positive state was found to be stable in the gap (though the crossing (+1/0) lies only 0.11 eV inside the valence band).", "Counting from the valence-band top, the study from r²SCAN's energies, in the same gap, has (0/−1) at 0.13 eV.", "At a charge of −1, its 4 nearest Se (at first 2.45 Å away) move about 0.05 Å outwards, its nearest Nb (at first 2.83 Å away) moves by under 0.05 Å on average, and its nearest Ta (at first 2.84 Å away) moves by under 0.05 Å on average. At a charge of 0, with one unpaired electron and 32% of the atoms' spin on three Se and three Cu, its 4 nearest Se (at first 2.45 Å away) move about 0.05 Å outwards, its nearest Nb (at first 2.83 Å away) moves about 0.05 Å inwards, and its nearest Ta (at first 2.84 Å away) moves by under 0.05 Å on average.", "At a charge of 0 a carrier has a wide orbital, which in so small a cell gains up to 0.09 eV too much by exchange with itself, so it may be bound that much less."], "on_the_method": {"known_error": "This sort of defect wasn't checked systematically, but donors' levels deeper than 0.1 eV were 0.3 eV from measured ones on average, and anion vacancies' 0.5 eV."}}, "run_times": {"this_property": ["Our DFT code, r²SCAN single point (16 atoms, 3×3×3 k-mesh): 14 s on 4 vCPUs (AMD EPYC).", "Our DFT code, HSE06 single point with band energies (16 atoms, 3×3×3 k-mesh, bands at 1 k-point): 56 s on 16 vCPUs (AMD EPYC).", "Our DFT code, r²SCAN single point with band energies (16 atoms, 4×4×4 k-mesh, bands at 4 k-points): 25 s on 4 vCPUs (AMD EPYC).", "Our DFT code, r²SCAN DFPT Γ-point phonons, permittivity and Born charges with their ground state (16 atoms, 4×4×4 k-mesh, further k-points of its own for the field's response): 63 s on 16 vCPUs (AMD EPYC).", "pydefect, finite-size charge corrections, 9 runs: 2 to 4 s each on 4 vCPUs (AMD EPYC), summing to 22 s.", "Its runs, timed or not, include those on the perfect crystal, and the semilocal search for the defect's structures."]}}